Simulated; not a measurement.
{"formula": "AlAsO4", "space_group": "C222_1", "property": "spin–orbit splittings at the band edges", "method": {"name": "r²SCAN with spin–orbit coupling", "program": "dft", "known_error": "In our tests on 11 semiconductors with no atom heavier than tellurium, r²SCAN's split-off energies were typically 5% under the measured ones (in Carrier and Wei, arXiv:cond-mat/0403409), while its gaps are usually too narrow, and its spin splittings have had only one test against measurement (Sakano et al., arXiv:1205.3005)."}, "notes": ["The bands, and so the gap, were made self-consistent with spin–orbit coupling, with no atom moved.", "The remaining notes are on the crystal's structure and ground state.", "The gap in r²SCAN is typically 20 to 30% too narrow, by our tests."], "caution": "The crystal's structure or ground state is in some doubt; see the notes after the results.", "values": {"r²SCAN_gap_without_the_coupling_eV": 4.97, "r²SCAN_gap_with_the_coupling_eV": 4.97, "valence_top_at": "Γ", "conduction_bottom_at": "Γ", "valence_spin_splitting_meV": 0, "valence_spin_splitting_coefficient_α_eV_Å": "under 0.05", "conduction_spin_splitting_meV": 0, "conduction_spin_splitting_coefficient_α_eV_Å": "under 0.05"}, "structure": {"cell": {"a": 7.155, "b": 7.163, "c": 7.096}, "sites": [["Al", "4a", 0.1836, 0, 0], ["As", "4b", 0, 0.3189, 0.25], ["O", "8c", 0.0416, 0.1904, 0.0574], ["O", "8c", 0.184, 0.4551, 0.2979]], "relaxed_in": "r²SCAN", "starting_structure": "a calculated one from the Alexandria database"}, "ground_state": {"method": "r²SCAN", "program": "dft", "energy_above_hull_meV_per_atom": 12, "magnetic_order": "none"}, "notes_on_the_results": {"notes": ["Without the coupling, neither edge is a threefold level that lies clear of the other bands, so no split-off energy is given.", "Spins at the valence edge: the band's two branches lie within 1 meV of each other. Near Γ they have no splitting that is linear in k, or one with a coefficient under 0.05 eV Å.", "Spins at the conduction edge: the band's two branches lie within 1 meV of each other. Near Γ they have no splitting that is linear in k, or one with a coefficient under 0.05 eV Å.", "The remaining notes are on the crystal's structure and ground state.", "The crystal lies 12 meV per atom above another structure of this formula, a measured one (COD 9008401) in space group P3_221."]}, "run_times": {"this_property": ["r²SCAN+SOC single point with band energies (12 atoms, 72 k-points, with a search for the band edges over many further k-points): 13 s on 16 vCPUs (AMD EPYC)."]}}